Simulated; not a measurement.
{"formula": "Fe6GaSi", "space_group": "P4/mmm", "property": "electric field gradients and quadrupole couplings", "method": {"name": "r²SCAN", "program": "dft", "known_error": "In our tests on 74 crystals, none a known magnet or with a U, 83 quadrupole couplings lay typically 10% from the measured ones, but small ones can be far off, and in four salts with nearly degenerate d orbitals Fe's Mössbauer splittings were mostly 1.6 to 3 times too large."}, "notes": ["The gradients are for atoms at rest. Vzz is the tensor's principal value of largest size. A coupling is the size of eQVzz/h, for the isotope's tabulated quadrupole moment Q (Stone, IAEA, INDC(NDS)-0833, 2021). A site's number counts its element's sites in the structure's order.", "The gradients are those of the magnetic state, whose order, uneven filling of the orbitals or slight distortion can give a site a gradient or an asymmetry that the structure's symmetry forbids. Where it makes a site's atoms differ, the largest is given. An NQR line leaves out the hyperfine field of that order, which would split it.", "The remaining notes are on the crystal's structure and ground state.", "r²SCAN puts the magnetic metals Cr, Fe and Co too low in energy beside many of their compounds, so one that has been made can seem unstable, most of all where that element is among its competing phases.", "r²SCAN can give a metal moments that are too large, or that the real one lacks, and can choose the wrong order."], "caution": "Some of these results are doubtful; see the notes after them.", "values": {"sites": {"Fe1": {"Vzz_1e21_V_per_m2": 0.67, "asymmetry": 0.0}, "Fe2": {"Vzz_1e21_V_per_m2": 1.2, "asymmetry": 0.0}, "Fe3": {"Vzz_1e21_V_per_m2": -1.14, "asymmetry": 0.14}, "Ga": {"Vzz_1e21_V_per_m2": -1.45, "asymmetry": 0.0, "Vzz_axis": "along c (towards a neighbouring Fe)", "isotope": "69Ga", "quadrupole_coupling_size_MHz": 6.0, "highest_NQR_line_MHz": 3.0}, "Si": {"Vzz_1e21_V_per_m2": -0.24, "asymmetry": 0.0}}}, "structure": {"cell": {"a": 4.197, "c": 5.332}, "sites": [["Fe", "1a", 0, 0, 0], ["Fe", "1d", 0.5, 0.5, 0.5], ["Fe", "4i", 0, 0.5, 0.2402], ["Ga", "1b", 0, 0, 0.5], ["Si", "1c", 0.5, 0.5, 0]], "relaxed_in": "r²SCAN", "starting_structure": "a calculated one from the Open Quantum Materials Database"}, "ground_state": {"method": "r²SCAN", "program": "dft", "energy_above_hull_meV_per_atom": 35, "magnetic_order": "ferromagnetic"}, "notes_on_the_results": {"notes": ["By Löwdin's projections, Ga's p orbital along the axis of Vzz holds 0.99 electrons, and the two across it 1.00 each on average. These counts move charge from anions to cations, so they compare only between sites with like neighbours, and to about 0.03 electron. In our tests an imbalance of under 0.2 electron followed the gradient poorly.", "At Fe1, Fe2, Fe3 and Si, a coarser mesh of k-points may change the gradient by up to a quarter, or by 0.04 × 10²¹ V/m² where it is small.", "The remaining notes are on the crystal's structure and ground state.", "Another structure of this formula, one built by analogy with a form of Ni₆GaSi, in space group P4/mmm too but with its atoms arranged differently, lies 33 meV per atom below the crystal."]}, "run_times": {"this_property": ["r²SCAN single point with electric field gradients, 2 runs (8 atoms, spin-polarised): 32 s (1,936 k-points) and 56 s (4,312 k-points) on 16 vCPUs (AMD EPYC).", "r²SCAN single point (8 atoms, 972 k-points, spin-polarised): 66 s on 4 vCPUs (AMD EPYC).", "Together these used 28 vCPU-minutes."]}}